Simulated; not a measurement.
{"formula": "Na4CP2O7·2H2O", "space_group": "P-4", "property": "vacancy", "of": {"defect": "H vacancy", "charge": 0}, "method": {"name": "r²SCAN+rVV10 supercell, relaxed in a fixed cell", "program": "dft", "known_error": "In 25 pure metals the vacancy's energy was 0.3 eV from the measured one on average and up to 1.1 eV off, and five vacancies other than O's in compounds with a gap were 0.2 to 1.1 eV too low; no alloy or metallic compound was checked, and of magnetic compounds only two oxides, whose O vacancies were 0.3 and 0.9 eV too high."}, "notes": ["Only the neutral defect was calculated, though in a crystal with a gap a charged one may cost less.", "An element's sites are numbered in the order in which the structure lists them.", "The remaining notes are on the crystal's structure and ground state.", "The gap in r²SCAN+rVV10 is typically 20 to 30% too narrow, by our tests."], "structure": {"cell": {"a": 8.367, "c": 6.361}, "sites": [["Na", "4h", 0.0335, 0.3022, 0.1423], ["Na", "4h", 0.3176, 0.5739, 0.303], ["H", "4h", 0.071, 0.1823, 0.6994], ["H", "4h", 0.1495, 0.8243, 0.5018], ["C", "2g", 0, 0.5, 0.6437], ["P", "4h", 0.1699, 0.5924, 0.7929], ["O", "2g", 0, 0.5, 0.4499], ["O", "4h", 0.1111, 0.7672, 0.804], ["O", "4h", 0.158, 0.8198, 0.3494], ["O", "4h", 0.1749, 0.5137, 0.0073], ["O", "4h", 0.3195, 0.5726, 0.6631]], "relaxed_in": "r²SCAN+rVV10", "starting_structure": "a measured one from the Crystallography Open Database"}, "values": {"formation_energy_with_its_atom_put_in_its_element_eV": null, "element_as": null, "change_of_net_moment_muB": null}, "ground_state": {"method": "r²SCAN+rVV10", "program": "dft", "energy_above_hull_meV_per_atom": 146, "magnetic_order": "none"}, "notes_on_the_results": {"notes": ["Its energy isn't settled. Of the 36 atoms over 5.0 Å away, it moves 1 by more than the 0.5 Å that is allowed. The largest such move is H's 0.66 Å, so the supercell may be too small for it, or the crystal unstable. In a supercell of 80 atoms that repeats every 10.5 Å, the calculation gave 1.95 eV for the vacancy on H2, against H₂ molecules. The cell's net moment changed by 1.00 μB. A lone vacancy's energy in this crystal may be very different, so nothing here counts as a value. A learned potential (PET-OMat) gave DFT its first guess."]}, "run_times": {"this_property": ["The learned potential PET-OMat, relaxations of a supercell with a vacancy (79 atoms, 2 defect positions): 2.9 min on 16 vCPUs (Intel Xeon).", "r²SCAN+rVV10 relaxation in a fixed cell, 13 runs (2×2×2 k-mesh): from 30 s (80 atoms, 8 steps) to 2.4 min (79 atoms, spin-polarised, 15 steps) on 16 vCPUs (AMD EPYC), summing to 13 min.", "r²SCAN+rVV10 single point, 18 runs: from 10 s (40 atoms, 54 k-points) to 67 s (79 atoms, 3×3×3 k-mesh, spin-polarised) on 16 vCPUs (AMD EPYC), summing to 9.8 min.", "r²SCAN+rVV10 single point (40 atoms, 16 k-points): 16 s on 4 vCPUs (AMD EPYC).", "Together these used 6.9 vCPU-hours.", "Its runs, timed or not, include those on the perfect crystal, but not any shared ones behind its element's energy."]}}